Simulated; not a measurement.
{"property": "capture of carriers at a defect's level", "host": "crystalline InGaZnO₄, with Ga and Zn ordered in rows", "formula": "InGaZnO4", "space_group": "P2/m", "defect": "Sn on a site of In next to Zn on a site of Ga", "symbol": "Sn_In–Zn_Ga", "level": "(+1/0)", "lies_on": "site 1 of In's 2 kinds (6 O at a mean 2.19 Å in the crystal)", "series": ["Capture at the levels of Sn_In–Zn_Ga in crystalline InGaZnO₄, with Ga and Zn ordered in rows", "Capture at the (+1/0) level of Sn_In in crystalline InGaZnO₄, with Ga and Zn ordered in rows, alone and with a neighbouring defect", "Capture at the (+1/0) level of Zn_Ga in crystalline InGaZnO₄, with Ga and Zn ordered in rows, alone and with a neighbouring defect"], "method": "Every value is calculated by DFT, and not measured, in our plane-wave PAW DFT code. Each is under its method's name: the screened hybrid HSE06; DD-r²SCAN, which is r²SCAN with a share of 1/ε∞ = 0.247 of unscreened exact exchange; the middle-range hybrid HISS; or plain r²SCAN, whose gap is too narrow. The cell has 168 sites, on r²SCAN's lattice, with one mean-value k-point and smooth cutoffs centred on 510 eV (HSE06 and HISS) and 540 eV (DD-r²SCAN and r²SCAN). Each charge's start came from a search of many sites, shapes and spins in r²SCAN and HSE06, on an earlier build. HSE06 relaxed those starts. To find two states that a downhill path joins, one charge's structure is then given the other charge and relaxed. Each method relaxed both states at those spins, and followed each along the line through the minima, with closed shells kept unpolarised. Lower electronic states were searched for at both minima's structures, and not at the other points. The points take a looser SCF tolerance than the default, which moved a test's energy by under 0.2 meV. Where the carrier leaves its orbital on the defect, the difference of the two curves is extended as a straight line. Levels have Kumagai and Oba's correction (Phys. Rev. B 89, 195205), and count from that method's own band edges. The ions beyond the cell are added, as a second vibration that a point charge displaces, to the relaxation energies, Huang–Rhys factors, light, barriers and cross-sections. Cross-sections follow Alkauskas, Yan and Van de Walle (Phys. Rev. B 90, 075202), on each method's anharmonic curves. All take HSE06's electron–phonon coupling with the bands within 26 meV of the edge, uncorrected for the cell's charge, and a point charge's Sommerfeld factor at HSE06's harmonic mean mass. That analysis is by our own code. There is no spin–orbit coupling, dispersion term, vibrational entropy or narrowing of the gap by vibrations.", "lab_check": {"result": "This kind missed most of the marks that were set before it was compared with measurements. Only its levels passed. The figures are HSE06's, mostly for Si, Ge and GaN, and no gate oxide or silicon nitride was checked.", "levels": "Passed in HSE06 and DD-r²SCAN, and missed in the other two. 55 of 57 were found, and missed by 0.13 eV on average (10% of the gap), and by up to 0.67. DD-r²SCAN's missed by 0.13, HISS's by 0.18 and r²SCAN's by 0.28. Differences within a host missed by 0.14 eV, which is 90% of their mean size, though those over 0.2 eV had the right sign in 93% of pairs. The only three in oxides (Ga₂O₃ and ZnO) were all about 0.4 eV too shallow (34 to 71% of their depth). HSE06's gaps of GaN and AlN are 8% too narrow, and the other hybrids' 5 to 16% too wide. Oxides' gaps may be further off.", "relaxation_energies": "Missed. 20 were too large by 0.17 eV on average (53% of the measured mean), as an offset and not a factor, and the other hybrids' were larger still. In GaN about 0.07 eV of that comes from how the measured ones are defined. Changes within a host were good to 28%, and those over 0.1 eV had the right sign in 96% of pairs. Ten phonon energies were 37% too low, largely as they leave out the ions beyond the cell.", "light": "Missed. All 16 energies were too low, by 0.45 eV on average (17%; DD-r²SCAN's missed by 12% and HISS's by 11%) and by up to 1.3 in ZnO, though changes over 0.2 eV within a host all had the right sign. Ten widths in GaN were within 11% on average, but their order was unreliable.", "cross_sections": "Missed badly. 30 of 44 got a value. The 16 that release under three times their relaxation energy were off by a median factor of 10, and by up to 10⁵. The other 14 were off by a median factor of about 6,000, and by up to 10¹⁰ or more, nearly all too low, as were all 7 at attractive centres.", "barriers": "Missed. The cross-sections' own had a value for only 11, which missed by 0.02 eV on average, or as much as their size. Of the 16 classical barriers on the curves, 8 were under 0.1 eV, and the rest were 0.12 to 2.3 eV. So a high barrier or a small cross-section here doesn't show that the real capture is slow."}, "known_error": "A random sample, of 69 levels of 25 defects, was repeated in HSE06 in a cell about twice as large, at one k-point. In gaps over 2 eV the levels moved by 0.3% of the gap on average, the relaxation energies by 1.5% of their mean and the barriers by 5% of theirs. In narrower gaps those were 1.3%, 7% and 27%, the last mostly in a few cases. Cross-sections typically moved under twofold, but at worst by over 10⁵ (in Ge). By the later, fuller set of those repeats, about one in nine distances between the minima, and one in seven Huang–Rhys factors, moved by 10% or more. Searching 26 crossings in all coordinates changed their barriers by about 20% of their mean, and lowered 5 by over 0.1 eV. In a small cell, VASP's HSE06 repeated 172 sums of the two relaxation energies to 0.3% of their mean in the wider gaps, and to 0.5% in the narrower. In one more it ended in another electronic state, and was 55% higher. A barrier that rests on an extended curve is rough. Searching 61 defects again, with three times the random moves, found a lower state at 7 of their 183 stable charges (4%).", "definitions": "Q is the mass-weighted distance along the straight line from the higher charge's minimum (x = 0) to the lower's (x = 1). A charge's relaxation energy is its energy at the other's structure above its own minimum. Its phonon energy is from the cell's curvature along Q about that minimum, and its Huang–Rhys factor counts the phonons in its relaxation. A barrier on the curves is the least classical energy at which the two states meet, with the carrier at its band's edge. Tunnelling or a crossing off the line can make a real activation energy far lower, and a repulsive centre's field adds to it. Marcus's is (released − λ)²/4λ, for the mean relaxation energy λ, where the two are within twofold. A capture is inverted if it releases more than the final charge's relaxation energy. Light's energies are vertical ones, between the level and that band's edge. They're given where they lie in the gap and both charges keep the carrier on the defect, and don't show that it glows. A width is at half height, for a Gaussian. It takes one vibration along the line for all those in the cell, and so is narrower than they would give wherever soft and stiff ones both take part. A cross-section is for direct capture by many phonons alone, into one final structure, and is the coefficient over √(3kT/m), with the density-of-states mass. It leaves out capture through excited or hydrogen-like states, other vibrations, Auger capture and light, so a real one can be far larger. The carrier is taken to be in its band, though many oxides trap holes by themselves. A host's atom between the sites, with an empty site beside it, has sometimes just swung aside by about 1 Å, with its bonds whole. A small v is a vacancy.", "notes_with_values_in_HSE06_unless_they_name_another_method": ["Some of these results are doubtful; see the notes after them."], "band_gap_eV": {"HSE06": 3.02, "DD-r²SCAN": 4.08, "HISS": 4.04, "r²SCAN": 1.79}, "level_above_valence_band_eV": {"HSE06": 0.38, "DD-r²SCAN": 1.02, "HISS": 0.89, "r²SCAN": -0.05}, "distance_between_the_minima_u½Å": {"HSE06": 2.7, "DD-r²SCAN": 2.96, "HISS": 3.0, "r²SCAN": 0.93}, "longest_move_of_an_atom_Å": {"HSE06": 0.15, "DD-r²SCAN": 0.17, "HISS": 0.17, "r²SCAN": 0.05}, "part_of_each_relaxation_energy_from_ions_beyond_the_cell_eV": 0.26, "states": [{"charge": 1, "net_spin_μB": 1, "structure_in_HSE06": "One Zn lies on a 5-fold site of Ga, with 5 O at 1.97 to 2.53 Å. One Sn lies on a 6-fold site of In, with 6 O at 2.07 to 2.11 Å. Those two atoms are 3.56 Å apart.", "relaxation_is_a_rough_one_from_an_extended_curve_in": "HSE06 and r²SCAN", "relaxation_energy_eV": {"HSE06": 0.75, "DD-r²SCAN": 0.95, "HISS": 1.09, "r²SCAN": 0.34}, "phonon_energy_meV": {"HSE06": 26, "DD-r²SCAN": 28, "HISS": 29, "r²SCAN": 27}, "Huang_Rhys_factor": {"HSE06": 22.0, "DD-r²SCAN": 29.0, "HISS": 32.0, "r²SCAN": 6.6}}, {"charge": 0, "net_spin_μB": 0, "structure_in_HSE06": "One Zn lies on a 5-fold site of Ga, with 5 O at 1.97 to 2.29 Å. One Sn lies on a 6-fold site of In, with 6 O at 2.08 to 2.13 Å. Those two atoms are 3.64 Å apart.", "relaxation_energy_eV": {"HSE06": 1.08, "DD-r²SCAN": 1.24, "HISS": 1.32, "r²SCAN": 0.38}, "phonon_energy_meV": {"HSE06": 32, "DD-r²SCAN": 32, "HISS": 33, "r²SCAN": 33}, "Huang_Rhys_factor": {"HSE06": 29.0, "DD-r²SCAN": 34.0, "HISS": 36.0, "r²SCAN": 7.2}}], "electron_capture": {"reaction": "Sn_In–Zn_Ga(+1) + e⁻ → Sn_In–Zn_Ga(0)", "centre": "attractive", "energy_released_eV": {"HSE06": 2.64, "DD-r²SCAN": 3.07, "HISS": 3.15, "r²SCAN": 1.85}, "Marcus's_barrier_eV": {"HSE06": 0.81, "DD-r²SCAN": 0.89, "HISS": 0.79, "r²SCAN": 1.55}, "emitted_light_eV": {"HSE06": 1.56, "DD-r²SCAN": 1.83, "HISS": 1.83, "r²SCAN": 1.47}, "its_width_at_0_K_eV": {"HSE06": 0.5, "DD-r²SCAN": 0.52, "HISS": 0.53, "r²SCAN": 0.36}, "absorbed_light_that_frees_the_carrier_eV": {"DD-r²SCAN": 4.02}, "doubts_on_the_cross_section": "The coupling along the line is very weak, as it is where symmetry forbids it, so other vibrations, or a band just past the edge, may carry the capture. An attractive centre often captures much faster through its hydrogen-like states.", "direct_multiphonon_cross_section_at_300_K_cm²": {"HSE06": 2.5e-22, "DD-r²SCAN": 4.3e-24, "HISS": 7.2e-24, "r²SCAN": "under 1e-24"}, "its_range_among_the_hybrids_in_decades": 1.8, "in_HSE06": {"coupling_eV_per_u½Å": 0.0024, "coupling_taken_at": "Sn_In–Zn_Ga(+1)", "Sommerfeld_factor_at_300_K": 6.9, "coefficient_at_300_K_cm³_per_s": 5.8e-15, "cross_section_cm²": {"150 K": 9.2e-24, "450 K": 3.1e-21}, "its_activation_energy_near_300_K_eV": 0.16}}, "hole_capture": {"reaction": "Sn_In–Zn_Ga(0) + h⁺ → Sn_In–Zn_Ga(+1)", "centre": "neutral", "energy_released_eV": {"HSE06": 0.38, "DD-r²SCAN": 1.02, "HISS": 0.89, "r²SCAN": -0.05}, "barrier_rests_on_an_extended_curve_in": "HSE06, DD-r²SCAN and r²SCAN", "barrier_on_the_curves_eV": {"HSE06": 0.06, "DD-r²SCAN": 0.0, "HISS": 0.01}, "Marcus's_barrier_eV": {"HSE06": 0.08, "DD-r²SCAN": 0.0, "HISS": 0.02, "r²SCAN": 0.12}, "emitted_light_eV": {"DD-r²SCAN": 0.06}, "absorbed_light_that_frees_the_carrier_eV": {"HSE06": 1.46, "DD-r²SCAN": 2.25, "HISS": 2.21, "r²SCAN": 0.32}, "direct_multiphonon_cross_section_at_300_K_cm²": {"HSE06": 8.2e-17, "DD-r²SCAN": 7.4e-16, "HISS": 4.9e-16, "r²SCAN": 7.3e-19}, "its_range_among_the_hybrids_in_decades": 1.0, "in_HSE06": {"coupling_eV_per_u½Å": 0.0046, "coupling_taken_at": "Sn_In–Zn_Ga(+1)", "Sommerfeld_factor_at_300_K": 1.0, "coefficient_at_300_K_cm³_per_s": 6.7e-10, "cross_section_cm²": {"150 K": 6.8e-17, "450 K": 9.3e-17}, "its_activation_energy_near_300_K_eV": 0.01}}, "agreement_between_methods": {"the_level_lies": {"in the gap's lower half": "HSE06, DD-r²SCAN and HISS", "outside the gap": "r²SCAN"}, "the_lower_barrier_on_the_curves_is": {"the hole's": "HSE06, DD-r²SCAN, HISS and r²SCAN"}, "the_electron's_capture_is": {"inverted": "HSE06, DD-r²SCAN, HISS and r²SCAN"}, "the_hole's_capture_is": {"not inverted": "HSE06, HISS and r²SCAN", "inverted": "DD-r²SCAN"}, "range_of_λ_among_the_hybrids_as_percent_of_its_mean": 27}, "atoms_in_HSE06": {"orbital_that_takes_the_carrier": "By Löwdin's projections at x = 0.5 and one k-point, which can make like atoms differ, it has 60% on O10 (mostly p) and 9% on O1 (mostly p), and 3% on the half of the atoms that is furthest from the defect.", "bonds_and_near_distances_that_change_most_Å_from_+1_to_0": ["O10–Zn1 2.525 → 2.292", "O10–Zn3 2.068 → 1.953", "O10–Zn2 2.065 → 1.952", "O2–Zn1 1.970 → 2.077", "Ga1–O10 1.943 → 1.852", "Zn2–O3 2.190 → 2.245"], "columns": "atom | place at x = 0, in Å from the defect's middle | move to x = 1, in Å | moments at x = 0 and 1, in μB | Bader charges likewise", "nearest_atoms": ["Zn1 | -0.84 -0.48 -1.49 | 0.03 0.01 -0.15 | 0.02 0.00 | 1.34 1.36", "Sn1 | 0.84 0.48 1.49 | -0.01 0.00 -0.03 | 0.00 0.00 | 2.56 2.55", "O1 | 0.78 0.46 -2.10 | 0.08 0.04 0.07 | 0.07 0.00 | -1.28 -1.32", "O2 | -0.74 -0.43 0.47 | 0.01 0.00 -0.04 | 0.00 0.00 | -1.32 -1.31", "O3 | -2.47 0.53 -1.94 | -0.03 0.02 0.07 | 0.01 0.00 | -1.32 -1.33", "O4 | -0.78 -2.41 -1.94 | 0.00 -0.04 0.06 | 0.02 0.00 | -1.31 -1.33", "O5 | -0.74 1.40 2.47 | 0.00 -0.01 -0.01 | 0.00 0.00 | -1.31 -1.31", "O6 | 0.85 -1.34 2.47 | -0.01 0.00 -0.01 | 0.00 0.00 | -1.31 -1.32", "O7 | 2.41 -0.39 0.45 | 0.02 -0.01 0.02 | 0.00 0.00 | -1.31 -1.31", "O8 | 0.87 2.28 0.45 | 0.00 0.02 0.01 | 0.00 0.00 | -1.31 -1.31", "O9 | 2.42 1.40 2.56 | 0.00 -0.01 0.00 | 0.00 0.00 | -1.33 -1.33", "O10 | -0.76 -0.44 -4.02 | -0.03 -0.01 0.08 | 0.75 0.00 | -0.84 -1.34", "Ga1 | 0.92 0.54 -4.09 | -0.10 -0.06 0.04 | 0.00 0.00 | 2.00 2.00", "Zn2 | -2.58 0.52 -4.13 | 0.09 -0.05 0.01 | 0.01 0.00 | 1.37 1.36", "Zn3 | -0.84 -2.51 -4.13 | 0.00 0.11 0.01 | 0.01 0.00 | 1.37 1.36", "O11 | -2.52 0.45 -6.12 | -0.03 0.02 -0.02 | 0.03 0.00 | -1.29 -1.30", "O12 | -0.88 -2.40 -6.13 | 0.00 -0.04 -0.02 | 0.02 0.00 | -1.30 -1.30"]}, "curves_in_HSE06": {"columns": "x | Q in u½Å | the cell's energy in eV above its own minimum, of Sn_In–Zn_Ga(+1) | of Sn_In–Zn_Ga(0). Brackets mark a point that the curve leaves out, as one charge's electrons are changing their state there or before it, and a dash one that wasn't obtained.", "points": ["-2.01 | -5.44 | 2.600 | 6.324", "-1.48 | -4.01 | 1.401 | 4.520", "-0.98 | -2.65 | 0.606 | 2.997", "-0.50 | -1.35 | 0.154 | 1.779", "0.00 | 0.00 | 0.000 | 0.822", "0.25 | 0.68 | 0.036 | 0.472", "0.50 | 1.35 | 0.137 | 0.214", "0.75 | 2.03 | 0.280 | 0.055", "1.00 | 2.70 | (0.396) | 0.000", "1.40 | 3.79 | (0.628) | 0.149", "1.80 | 4.87 | (1.109) | 0.614", "2.19 | 5.93 | – | 1.416", "2.59 | 7.00 | – | 2.621"]}, "host_crystal": {"primitive_cell_Å": ["6.6346 0.0248 0.0275", "-1.6479 2.8543 0.0000", "1.6985 0.9806 8.6074"], "supercell_matrix": [[-2, -3, 1], [0, 3, -1], [-1, -3, -1]], "nearest_image_Å": 13.2, "means_over_directions_in_r²SCAN": {"optical_permittivity": 4.05, "static_permittivity": 11.9, "mean_longitudinal_optical_phonon_meV": 70}, "masses_of_one_band_and_valley_in_HSE06": {"electron": {"density_of_states": 0.25, "harmonic_mean": 0.25}, "hole": {"density_of_states": 2.1, "harmonic_mean": 1.7}}}, "notes_on_the_results": {"notes_with_values_in_HSE06_unless_they_name_another_method": ["In DD-r²SCAN the carrier changes its orbital on the defect between the minima. The curves keep to one orbital, so barriers beyond that change are less sure.", "In r²SCAN the level lies outside the gap, so one of the two charges would give up its carrier to a band."]}, "run_times": ["HSE06 relaxation and search for lower electronic states in our DFT code, 3 runs (168 atoms): 22 to 38 s each on one H100.", "HSE06 in our DFT code: both charges' relaxations, the points of both curves, and the searches for lower electronic states (168 atoms): 218 s on one H100.", "HSE06 relaxation of the perfect supercell, and band edges in the primitive cell, in our DFT code (168 atoms): 20 s on one H200.", "HSE06 electron–phonon couplings with the band edges in our DFT code (168 atoms): 170 s on one H100.", "DD-r²SCAN in our DFT code: both charges' relaxations, the points of both curves, and the searches for lower electronic states (168 atoms): 367 s on one H100.", "DD-r²SCAN relaxation of the perfect supercell, and band edges in the primitive cell, in our DFT code (168 atoms): 27 s on one H200.", "HISS in our DFT code: both charges' relaxations, the points of both curves, and the searches for lower electronic states (168 atoms): 340 s on one H100.", "HISS relaxation of the perfect supercell, and band edges in the primitive cell, in our DFT code (168 atoms): 41 s on one H200.", "r²SCAN in our DFT code: both charges' relaxations, the points of both curves, and the searches for lower electronic states (168 atoms): 1,182 s on 32 vCPUs (AMD EPYC 9755).", "r²SCAN relaxation of the perfect supercell, and band edges in the primitive cell, in our DFT code (168 atoms): 18 s on 32 vCPUs (AMD EPYC)."]}